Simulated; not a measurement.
{"formula": "PdPb2", "space_group": "I4/mcm", "property": "Bader charges", "method": {"name": "r²SCAN, with Bader's analysis of the density", "program": "our DFT code", "known_error": "In our tests on over 100 crystals, our DFT code's and VASP's mean charges of an element differed by 0.01 e in the median, and by about 0.3 e at most, in perchlorates, where our DFT code's match a calculation with all the electrons."}, "notes": ["A Bader charge is not an oxidation state: in a salt it's usually smaller, and in an alloy it also counts how the atoms share the space.", "Our own script averages the atoms' charges, and gives any maximum of the density on a bond between two like atoms of a non-metal or metalloid to those atoms.", "Electrons between the atoms, as in an electride, count as an atom's unless the density has a maximum there.", "The values leave out spin–orbit coupling."], "structure": {"cell": {"a": 6.928, "c": 5.908}, "sites": [["Pd", "4a", 0, 0, 0.25], ["Pb", "8h", 0.1637, 0.6637, 0]], "relaxed_in": "r²SCAN", "starting_structure": "a measured one from the Crystallography Open Database"}, "values": {"mean_charges_e": {"Pd": -0.45, "Pb": 0.23}, "mean_basin_volumes_Å3": {"Pd": 19.5, "Pb": 25.7}}, "ground_state": {"method": "r²SCAN", "program": "our DFT code", "energy_above_hull_meV_per_atom": 0, "magnetic_order": "none"}, "run_times": {"this_property": ["Our DFT code, r²SCAN single point with Bader charges (6 atoms, 9×9×9 k-mesh): 23 s on 4 vCPUs (AMD EPYC)."]}}